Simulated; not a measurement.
{"material": "amorphous Zr₃₄W₂₄Cu₂₃Si₁₉", "family": "amorphous metals", "design": {"base": "Zr", "second": "Si", "second_percent": 19, "third": "Cu", "third_percent": 23, "fourth": "W", "fourth_percent": 24}, "nominal_atomic_percent": {"Cu": 23.0, "Si": 19.0, "W": 24.0, "Zr": 34.0}, "method": "One cell of this glass, which learned potentials quenched from the melt and DFT then relaxed. One cell's values scatter about the glass's. So fast a quench leaves more disorder than a real glass has, and the composition may really crystallise or unmix. VASP then calculated the cells in r²SCAN at one k-point, without spin. A cell counts as relaxed if no force is over 0.15 eV/Å. For the moduli, our DFT code relaxed the atoms of this cell further, to a tolerance of 0.01 eV/Å, in r²SCAN at one k-point, at VASP's volume and with spin treated as in VASP. No atom moved by more than 0.02 Å. Our DFT code then relaxed the atoms again under each of six strains, at ±1%. A cell gives no moduli if an atom then moves by over 0.15 Å. One k-point is coarse for a metal, so a finer mesh could move the moduli either way. The moduli are Voigt's averages, an upper bound. Neighbours are counted within the mean of their solid-angle shells, and their means are over the atoms. The mean bond length averages each kind of bond's median. The formation energy is from the elements' crystals and molecules, whose runs had their own cutoff and k-meshes, with no correction.", "check_against_measurements": {"summary": "Against measurements on amorphous metals, this method's mean error, and its root-mean-square error in a change, were: density 3% high and 9% (31 cases); Young's modulus 9% low and 17% (58 cases, and 2 with no value). Over amorphous materials of all sorts, they were 1% high and 2% for 50 bond lengths, and 1% high and 13% for 53 coordination numbers. No formation energy or thermal conductivity was compared. Magnetisations were compared almost only for alloys rich in Fe, Co and Ni. The spins start parallel, so a dilute alloy can keep a moment here and really be no ferromagnet, as Co₄₅Y₅₅ did, with 0.12 T. Moduli for which DFT relaxed the atoms under strain, as here, weren't compared with measurements. In those that were, a learned potential proposed how the atoms shift, which relaxes them less fully, and so gives stiffer values. So this record's method is probably further below measured moduli, on average, than that comparison shows.", "properties": {"density": {"bar": "missed, with an error in a change of 9%, against a bar of 5.5% and 80% for predicting no change", "least_change_taken_as_resolved": "10%"}, "Young's modulus": {"bar": "unchecked", "least_change_taken_as_resolved": "22%"}}}, "atoms_in_the_cell": {"Cu": 24, "Si": 20, "W": 25, "Zr": 35}, "density_g_per_cm3": 9.338, "youngs_modulus_gpa": 114.094, "mean_coordination": 12.135, "mean_bond_length_angstrom": 2.879, "formation_energy_ev_per_atom": -0.122, "bulk_modulus_gpa": 149.209, "shear_modulus_gpa": 41.563, "failures": [], "structure_from_the_learned_potential": {"cubic_cell_side_angstrom": 12.07, "positions_angstrom": {"Cu": [[4.85, 3.101, 7.433], [7.757, 1.634, 0.914], [6.66, 3.879, 0.623], [8.099, 7.186, 8.909], [6.549, 2.156, 8.897], [8.977, 2.096, 3.064], [5.317, 1.952, 0.741], [10.14, 1.229, 0.675], [0.929, 10.383, 11.667], [8.317, 9.706, 9.762], [9.017, 5.589, 3.67], [3.09, 4.348, 6.088], [4.244, 1.211, 8.91], [1.944, 0.357, 10.033], [6.335, 7.702, 11.658], [9.072, 11.805, 2.816], [7.687, 9.147, 7.361], [5.061, 6.19, 3.077], [9.651, 8.356, 6.128], [10.329, 9.977, 11.507], [4.6, 4.054, 1.714], [2.913, 1.8, 6.699], [8.373, 11.307, 0.558], [10.717, 3.631, 3.6]], "Si": [[1.581, 6.691, 0.391], [0.384, 11.282, 6.463], [3.447, 1.727, 11.27], [0.527, 8.184, 3.978], [1.444, 2.837, 2.812], [3.873, 2.734, 4.681], [10.976, 11.135, 1.466], [8.313, 6.347, 6.446], [0.298, 4.901, 9.846], [7.342, 5.449, 11.041], [1.928, 10.021, 9.546], [6.889, 2.413, 6.481], [10.158, 7.78, 3.799], [5.147, 6.59, 9.911], [6.034, 8.861, 9.256], [3.827, 11.251, 3.175], [11.742, 3.161, 1.192], [5.225, 9.844, 4.491], [10.156, 8.762, 8.77], [9.801, 6.588, 1.675]], "W": [[4.095, 5.466, 7.958], [1.175, 5.822, 7.732], [3.607, 1.559, 2.429], [4.111, 6.207, 0.574], [9.728, 4.851, 10.061], [5.897, 7.175, 7.285], [10.461, 6.3, 7.964], [4.346, 7.4, 5.148], [10.922, 1.32, 5.632], [5.016, 9.83, 6.991], [0.392, 1.435, 7.682], [3.003, 4.841, 3.491], [8.119, 2.957, 10.711], [6.08, 0.638, 10.897], [2.677, 5.904, 10.229], [11.442, 5.493, 0.003], [2.601, 7.3, 2.636], [6.29, 10.295, 11.409], [8.379, 0.831, 5.241], [2.755, 11.36, 7.52], [11.449, 1.171, 3.086], [4.406, 10.767, 9.515], [11.186, 6.048, 5.517], [1.866, 6.557, 5.358], [11.339, 3.814, 7.763]], "Zr": [[7.102, 7.777, 4.459], [9.288, 4.022, 1.099], [7.75, 10.464, 4.992], [0.312, 7.754, 10.144], [6.79, 11.762, 8.007], [7.243, 4.671, 8.32], [2.217, 3.142, 8.978], [9.114, 3.796, 5.631], [1.571, 10.326, 2.262], [1.77, 0.619, 4.513], [3.33, 8.585, 11.413], [4.952, 3.878, 10.557], [11.654, 11.232, 9.359], [8.799, 0.187, 10.343], [6.353, 11.794, 2.334], [9.788, 11.078, 7.133], [2.128, 3.934, 0.327], [8.576, 9.122, 1.899], [0.201, 5.587, 2.807], [6.378, 2.749, 3.319], [7.113, 6.237, 1.655], [5.894, 4.939, 5.402], [11.063, 10.499, 4.213], [5.038, 8.814, 2.021], [0.728, 3.561, 5.414], [5.028, 0.392, 5.408], [2.562, 9.684, 5.112], [9.306, 1.978, 8.125], [0.171, 8.65, 6.988], [11.71, 8.381, 1.291], [3.835, 11.4, 0.395], [11.36, 2.445, 10.566], [1.099, 0.91, 0.713], [3.113, 8.095, 8.088], [9.273, 7.444, 11.314]]}}, "structure_relaxed_by_dft": {"cubic_cell_side_angstrom": 12.065, "positions_angstrom": {"Cu": [[4.852, 3.098, 7.462], [7.779, 1.621, 0.927], [6.695, 3.822, 0.622], [8.153, 7.228, 8.809], [6.575, 2.158, 8.901], [8.989, 2.097, 3.108], [5.339, 1.939, 0.718], [10.161, 1.246, 0.658], [0.874, 10.416, 11.661], [8.365, 9.733, 9.66], [9.054, 5.571, 3.717], [3.145, 4.428, 6.103], [4.183, 1.176, 8.836], [1.884, 0.406, 10.002], [6.301, 7.696, 11.784], [9.067, 11.82, 2.846], [7.666, 9.149, 7.292], [5.003, 6.258, 3.063], [9.686, 8.316, 6.099], [10.292, 9.949, 11.455], [4.669, 4.086, 1.727], [2.879, 1.81, 6.685], [8.524, 11.327, 0.593], [10.764, 3.615, 3.665]], "Si": [[1.55, 6.714, 0.387], [0.371, 11.262, 6.444], [3.409, 1.738, 11.288], [0.499, 8.215, 3.929], [1.429, 2.879, 2.827], [3.818, 2.728, 4.676], [10.999, 11.148, 1.43], [8.323, 6.331, 6.474], [0.326, 4.906, 9.88], [7.326, 5.417, 11.096], [1.915, 10.07, 9.57], [6.877, 2.442, 6.478], [10.125, 7.789, 3.77], [5.248, 6.571, 9.956], [6.127, 8.839, 9.29], [3.812, 11.275, 3.178], [11.745, 3.174, 1.178], [5.185, 9.804, 4.532], [10.165, 8.733, 8.684], [9.77, 6.584, 1.661]], "W": [[4.112, 5.459, 8.039], [1.213, 5.836, 7.747], [3.603, 1.592, 2.384], [4.118, 6.202, 0.502], [9.735, 4.853, 10.107], [5.892, 7.16, 7.329], [10.508, 6.272, 7.974], [4.273, 7.358, 5.156], [10.941, 1.304, 5.629], [5.021, 9.815, 7.016], [0.396, 1.409, 7.691], [3.017, 4.825, 3.489], [8.188, 2.919, 10.736], [5.93, 0.58, 10.804], [2.712, 5.933, 10.241], [11.395, 5.502, 0.013], [2.577, 7.274, 2.609], [6.339, 10.287, 11.433], [8.365, 0.83, 5.258], [2.775, 11.347, 7.495], [11.467, 1.183, 3.062], [4.424, 10.73, 9.519], [11.182, 6.008, 5.534], [1.775, 6.553, 5.318], [11.369, 3.773, 7.808]], "Zr": [[7.1, 7.779, 4.486], [9.283, 4.024, 1.149], [7.725, 10.437, 4.899], [0.313, 7.742, 10.091], [6.792, 11.809, 7.889], [7.202, 4.703, 8.388], [2.238, 3.186, 8.943], [9.143, 3.769, 5.67], [1.617, 10.212, 2.194], [1.766, 0.624, 4.487], [3.287, 8.617, 11.443], [4.959, 3.85, 10.57], [11.557, 11.18, 9.323], [8.674, 0.195, 10.335], [6.343, 11.805, 2.26], [9.762, 11.058, 7.064], [2.168, 3.966, 0.388], [8.461, 9.069, 1.824], [0.173, 5.601, 2.806], [6.373, 2.72, 3.375], [7.107, 6.145, 1.776], [5.914, 4.977, 5.408], [11.054, 10.494, 4.179], [5.014, 8.855, 2.035], [0.784, 3.565, 5.464], [4.973, 0.384, 5.426], [2.545, 9.669, 5.096], [9.307, 1.974, 8.103], [0.215, 8.628, 6.955], [11.629, 8.396, 1.281], [3.824, 11.387, 0.417], [11.366, 2.441, 10.509], [1.121, 0.934, 0.744], [3.107, 8.122, 8.077], [9.212, 7.442, 11.279]]}}, "run_times": ["tight r²SCAN relaxation in our DFT code, 6 runs (96 to 104 atoms): 37 to 93 s each on 16 vCPUs (AMD EPYC, Intel Xeon).", "r²SCAN relaxations in our DFT code at a strain of each sign, 26 runs (96 to 104 atoms): 62 to 299 s each on 16 vCPUs (AMD EPYC, Intel Xeon)."]}